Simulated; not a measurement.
{"formula": "Cs2CdZnP2", "space_group": "Ibam", "property": "refractive index and optical absorption", "method": {"name": "r²SCAN+rVV10 by independent particles, moved to HSE06's gap, without excitons, local fields, phonons or spin–orbit coupling", "program": "dft", "known_error": "In our tests on 54 crystals with direct gaps over 1.2 eV, it missed the refractive index measured below the gap by 3% on average, while Abbe numbers were about a quarter too high, and absorption near the edge was often only half the measured."}, "notes": ["Local fields would lower the index and the absorption most for light polarised perpendicular to its layers. In our tests on four layered semiconductors, that index less the one within the layers was 0.2 to 0.6 too high, so a large birefringence may be half the real one, and a small one many times too small or of the wrong sign."], "caution": "Some of these results are doubtful; see the notes after them.", "values": {"refractive_index_at_long_wavelengths": 2.8, "electronic_permittivity": 7.85, "refractive_index_at_589_nm": 3.27, "refractive_index_at_589_nm_by_polarisation": {"along a": 3.43, "along b": 2.95, "along c": 3.41}, "birefringence_at_long_wavelengths": 0.238, "birefringence_at_589_nm": 0.488, "abbe_number": null, "onset_of_direct_absorption_at_1_per_μm_eV": 1.84, "onset_above_band_gap_eV": 0.91, "onset_of_direct_absorption_at_10_per_μm_eV": 2.76, "direct_absorption_at_589_nm_per_μm": 4.3, "efficiency_of_an_ideal_solar_cell_0.5_μm_thick_by_direct_absorption_percent": 11.8}, "structure": {"cell": {"a": 6.212, "b": 17.094, "c": 6.189}, "sites": [["Cs", "8j", 0.2424, 0.1761, 0], ["Cd", "4a", 0, 0, 0.25], ["Zn", "4b", 0.5, 0, 0.25], ["P", "8j", 0.2275, 0.4167, 0]], "relaxed_in": "r²SCAN+rVV10", "starting_structure": "a calculated one from the Alexandria database"}, "ground_state": {"method": "r²SCAN+rVV10", "program": "dft", "energy_above_hull_meV_per_atom": 23, "magnetic_order": "none"}, "notes_on_the_results": {"notes": ["Every transition is moved up by 0.45 eV, which makes the least direct gap 0.96 eV, as in HSE06. The band gap in HSE06 is 0.93 eV, and without phonons nothing is absorbed between the two.", "The transition across r²SCAN+rVV10's least direct gap, at Γ, is forbidden or nearly so: its Kane energy 2|p|²/m is under 0.01 eV. The first transition at that point whose mean Kane energy is 1 eV or more lies 1.04 eV higher.", "Direct absorption that is under 1 per μm, but can still matter in a thick piece, begins at the least direct gap of 0.96 eV.", "Some polarisation reaches 1 per μm at 1.77 eV, and at 2.60 eV all of them do, a spread of 0.83 eV. By axis, it is first reached at 1.77 eV along a, 2.60 eV along b and 1.81 eV along c.", "Up to 8 eV, the mean ε₂, smoothed by 0.1 eV, has peaks of 13 at 4.0 eV and 13 at 4.8 eV.", "Light of 589 nm lies above the direct gap, so the index there is the real part of a complex one, which we haven't tested and which can change fast with the wavelength. The mean index rises by 0.1979 from 656 to 486 nm, for an Abbe number of 11.5, which doesn't count, since the crystal absorbs at or near those wavelengths.", "Sunlight (AM1.5G) offers 51.9 mA/cm² above the band gap of 0.93 eV, of which a film 500 nm thick on a mirror, with no reflection at its front, absorbs 20.9. With only the radiative loss of a perfect absorber with that gap, a film's efficiency would be 11.8%.", "The onsets share the error of HSE06's gap. In our tests on 27 semiconductors to which it gave under 1 eV, HSE06 missed the measured gap by 0.2 eV on average.", "The remaining notes are on the crystal's structure and ground state.", "In r²SCAN+rVV10, a gap as narrow as this crystal's is often half the real one, or less."]}, "run_times": {"this_property": ["HSE06 single point (12 atoms, 64 k-points): 41 s on 16 vCPUs (Intel Xeon).", "r²SCAN+rVV10 single point with independent-particle optics (12 atoms, 120 k-points, 60-point k-mesh for the optics, 119 bands, k·p interpolation between the k-points): 2.7 min on 4 vCPUs (Intel Xeon).", "r²SCAN+rVV10 single point with independent-particle optics (12 atoms, 120 k-points, 1 k-point for the optics, 19 empty bands): 59 s on 4 vCPUs (Intel Xeon).", "Together these used 26 vCPU-minutes."]}}